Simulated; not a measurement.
{"formula": "NaTl2GaF6", "space_group": "Fm-3m", "property": "refractive index and optical absorption", "method": {"name": "r²SCAN by independent particles, moved to HSE06's gap, without excitons, local fields, phonons or spin–orbit coupling", "program": "dft", "known_error": "In our tests on 54 crystals with direct gaps over 1.2 eV, it missed the refractive index measured below the gap by 3% on average, while Abbe numbers were about a quarter too high, and absorption near the edge was often only half the measured."}, "notes": ["The onsets share the error of HSE06's gap. In our tests on ten halides of Tl or Pb, HSE06 without spin–orbit coupling missed the measured gap by 0.3 eV on average, either way.", "In our tests on five halides of Tl or Pb, HSE06's gap with the coupling was 0.4 to 1.0 eV narrower than the measured one.", "The remaining notes are on the crystal's structure and ground state.", "Without spin–orbit coupling, the gap in r²SCAN of a halide of Tl or Pb is typically about 10% too narrow.", "With spin–orbit coupling a gap in r²SCAN is usually too narrow, so it needn't be nearer the real one than the gap without."], "caution": "Some of these results are doubtful; see the notes after them.", "structure": {"cell": {"a": 8.404}, "sites": [["Na", "4a", 0, 0, 0], ["Tl", "8c", 0.25, 0.25, 0.25], ["Ga", "4b", 0.5, 0.5, 0.5], ["F", "24e", 0.2733, 0, 0]], "relaxed_in": "r²SCAN", "starting_structure": "a calculated one from the Materials Project"}, "values": {"refractive_index_at_long_wavelengths": 1.73, "electronic_permittivity": 3.0, "refractive_index_at_589_nm": 1.76, "abbe_number": 36, "onset_of_direct_absorption_at_1_per_μm_eV": 5.59, "onset_above_band_gap_eV": 0.0, "onset_of_direct_absorption_at_10_per_μm_eV": 5.69, "direct_absorption_at_589_nm_per_μm": 0, "efficiency_of_an_ideal_solar_cell_0.5_μm_thick_by_direct_absorption_percent": 0.0}, "ground_state": {"method": "r²SCAN", "program": "dft", "energy_above_hull_meV_per_atom": 0, "magnetic_order": "none"}, "notes_on_the_results": {"notes": ["Every transition is moved up by 0.70 eV, which makes the least direct gap 5.59 eV, as in HSE06. That is also its band gap.", "The transition across r²SCAN's least direct gap, at X, is allowed: its Kane energy 2|p|²/m is 4.45 eV, as a mean over polarisations.", "Up to 13 eV, the mean ε₂, smoothed by 0.1 eV, has peaks of 3.7 at 7.0 eV, 3.6 at 8.1 eV, 6.0 at 9.1 eV and 1.6 at 11.9 eV.", "Spin–orbit coupling, which is left out, narrows the least direct gap by 0.21 eV, and may move the onsets by as much."]}, "run_times": {"this_property": ["HSE06 single point (10 atoms, 4×4×4 k-mesh): 8 s on 16 vCPUs (AMD EPYC).", "r²SCAN single point with independent-particle optics (10 atoms, 5×5×5 k-mesh, 77 bands, k·p interpolation between the k-points): 43 s on 4 vCPUs (Intel Xeon).", "r²SCAN single point with independent-particle optics (10 atoms, 5×5×5 k-mesh, 1 k-point for the optics, 20 empty bands): 6 s on 4 vCPUs (Intel Xeon).", "Together these used 5.4 vCPU-minutes."]}}